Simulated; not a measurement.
{"step": "Ir(CH2CHCH2)(CH2CHCH)* → Ir(CH2CHCH2)* + CH2CHCH*", "covered_by": "AlCl*, 6 in the cell, or 5.9 a nm²", "face": "IrAl(110)", "about": "Part of a network of reactions for the thermal atomic layer deposition of IrAl on itself. The slab was cut from the crystal at rev-vdW-DF2's lattice (a = 3.006 Å), and is 6.5 Å thick, with its lowest 50% of atoms held and Al and Ir outermost. In rev-vdW-DF2 it had the lowest surface energy, by only 1 to 3%, of 8 endings of 5 low-index faces that aren't polar, each in its smallest cell, at chemical potentials midway between those of the film's equilibria with its two neighbouring solids. In rev-vdW-DF2's tests of this slab with Cl, CO and an adatom, a finer k-mesh than the energies' moved an energy of adsorption by up to 0.04 eV (2.2%), a wider cell (where the site was the same) by 0.02 eV (1.0%), and more held layers by 0.08 eV (4.1%), where the percentages are of those energies' mean size.", "method": "Plane-wave PAW DFT in our DFT code. rev-vdW-DF2 made the structures and vibrations, from starts that learned potentials proposed, and r²SCAN+rVV10, optB88-vdW and RPBE are single points on those structures. optB88-vdW is close kin to rev-vdW-DF2, so their agreement shows little. RPBE has no dispersion, so it binds large fragments too weakly, to the slab and to each other. A star marks what is adsorbed. Energies are electronic, with no zero-point energy unless they say so. PET-MAD ran with D3 dispersion. The slab is Al32Ir32, with its lowest 32 atoms held, in a cell of 1.02 nm² by 27.5 Å, with a dipole correction. Its k-mesh is 2×2 shifted for structures and 3×3 for energies, which are extrapolated from a Gaussian smearing of 0.2 eV. Each energy had a search for lower electronic states. rev-vdW-DF2's also tested for a magnet, and the other methods have spin only where it found one. In a bond or a structure the slab's atoms are marked (s) and the layer's (l), and z is from the slab's highest atom under the layer alone. Atoms count as bonded within 1.22 times the sum of their covalent radii plus 0.1 Å, and hollows of different stacking aren't told apart. Wavenumbers are with the slab held still, so by the reduced mass the stretch of a bond to one of its atoms is too low, by up to about half where that atom is much the lighter. The layer is held still too, so the stretch of a heavy atom's bond to one of its light atoms can be several times too low. The layer's copies are spectators, and whatever the equation names is added to them. Every structure has that same count, which stay whole on the slab but are arranged anew, and its energy is taken against the layer alone, as its own search arranged it, which needn't be the lowest way. What is added can squeeze the spectators into the rest of a small cell, which can cost more than on a wide face at this coverage. Only a metal atom that is added, bare or in a complex, may bond to spectators, and not if one of its ligands is their like. Any other bond to one counts as another species, and so as another step. Whether such a layer would form, or last at a process's temperature, isn't tested here. Each reactant and product is at its lowest found, in a cell of its own with the whole layer.", "the_layer_alone_in_rev-vdW-DF2": {"copies_by_their_bonds": {"Al to 2 Al and 2 Ir": 6}, "contacts_of_bonding_length_between_copies": {"Al–Al": 1, "Al–Cl": 2}}, "search": "The learned potential PET-MAD began 64 scans, tried tops in 64 further arrangements of the spectators, and refined the lowest.", "known_errors": ["Against 15 barriers of small molecules on Ru, Rh, Ir and NiAl, derived from measurements (three are those of functionals that match molecular beams, one of them RPBE), the mean absolute error was 0.41 eV (46% of the mean size) in rev-vdW-DF2, 0.50 (55%) in r²SCAN+rVV10, 0.35 (39%) in optB88-vdW and 0.16 (18%) in RPBE. On average rev-vdW-DF2 put the 7 from the gas 0.56 eV (77%) too low, the 5 splittings on the surface 0.29 eV (31%) too low and the 3 recombinations 0.28 eV (22%) too high. In rev-vdW-DF2, 29 differences between them of over 0.2 eV (0.87 on average) were 58% off, and 86% had the right sign. So rev-vdW-DF2 missed our pass mark (0.2 eV and 25%, with differences under 50% off and 85% right in sign). RPBE met it. Trends between faces are barely tested. No measured case had a halogen, a precursor or a large ligand, or was on Mo or a silicide.", "In all 26 whole reactions that were checked against tabulated enthalpies (of metal halides, carbonyls and RuO₄), all four methods put the way from the gaseous precursor to the film too far uphill, by a mean 1.6 to 1.9 eV a molecule (47% to 57% of the mean size). Their spread doesn't show this error, and how it's shared among the steps is unknown.", "That check is of clean faces. Among spectators only two values were checked, water's binding among O on Ru and CO's barrier to burning among O on Rh (with 0.44 of a layer, against the measured 0.5), and the mean absolute error was 0.18 eV (20% of the mean size) in rev-vdW-DF2, 0.33 (37%) in r²SCAN+rVV10, 0.18 (21%) in optB88-vdW and 0.27 (30%) in RPBE. These are too few for a pass.", "A lower arrangement may exist. A fragment that is no step's reactant has seldom had such a start.", "Of 161 random states and tops on covered faces, a search twice as long from another seed found one lower by over 0.1 eV for 29 (18%), by 1.12 eV at most, and only a higher one for 25. It found one for 1 of the 2 that had none.", "In 14 random cases with no spin in the narrower cells, VASP's r²SCAN+rVV10 gave the saddles' heights over their two ends within 0.008 eV of this program's on average (1.0% of their mean size), and 0.04 eV at worst."], "outcome": "Its barrier is unknown, which doesn't show that the step is slow. The search with the potential found no path from these reactants to these products. That may mean that the layer leaves it no room or reacts with it, or only that the search failed.", "reaction_energy_eV": {"covered": {"rev-vdW-DF2": -2.16, "r²SCAN+rVV10": -2.38, "optB88-vdW": -2.26, "RPBE": -2.56, "range": "0.40 eV, 17% of their mean size (0.22 eV without RPBE)", "signs": "agree"}, "clean": {"rev-vdW-DF2": 0.89, "r²SCAN+rVV10": 0.96, "optB88-vdW": 0.81, "RPBE": 0.68}}, "doubts": ["Some of these results are doubtful; see the notes after them."], "notes_on_the_results": {"doubts": ["In rev-vdW-DF2 1 of 4 starts of Ir(CH2CHCH2)(CH2CHCH)* didn't stay as they were. The lowest of those bonded to a spectator, or changed or pushed off one, 0.55 eV above the given state.", "In rev-vdW-DF2 2 of 5 starts of Ir(CH2CHCH2)* didn't stay as they were. The lowest of those bonded to a spectator, or changed or pushed off one, 0.00 eV above the given state."]}, "run_times": ["a search for a fragment's layers with the learned potential PET-MAD (86 atoms): 1,811 s on 16 vCPUs (AMD EPYC).", "anneals by molecular dynamics, and relaxations with a learned potential, and not DFT (76 atoms): 83 s on one shared H100.", "relaxations with a learned potential, and not DFT (76 atoms): 1 s on one shared H100.", "rev-vdW-DF2 relaxation of a slab in our DFT code, 4 runs (76 atoms): 79 to 88 s each on 16 vCPUs (AMD EPYC).", "rev-vdW-DF2 single point on a slab in our DFT code, with a search for lower electronic states (76 atoms): 195 s on 16 vCPUs (AMD EPYC).", "a search for a fragment's poses with the learned potential PET-MAD (80 atoms): 501 s on 16 vCPUs (Intel Xeon).", "a search for a step's saddles with the learned potential PET-MAD, 2 runs (80 to 92 atoms): 765 to 1,529 s each on 16 vCPUs (AMD EPYC, Intel Xeon).", "a search for a fragment's poses among spectators with the learned potential PET-MAD (92 atoms): 462 s on 16 vCPUs (Intel Xeon)."]}